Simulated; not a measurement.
{"formula": "Ba3Pd4As4", "space_group": "C2/m", "property": "optical response and colour of a metal", "method": {"name": "r²SCAN", "program": "dft", "known_error": "In our tests on 21 metals, its reflectance near 633 nm missed the measured one by 4 percentage points in the median, but by 19 to 28 in copper, TiN and AuAl₂, and in an earlier test by 38 in VN."}, "notes": ["The spectrum is that of independent particles, without local fields or spin–orbit coupling. The free electrons' damping isn't calculated, but taken as 0.1 eV. The transitions between bands are smeared by 0.1 eV, and their lifetimes, which would smooth peaks and dips, are left out.", "A reflectance is a flat surface's at normal incidence, and the colour is that of its mirror reflection in daylight. They and ε are means over polarisations. The film is free-standing and has that mean ε, and the sunlight is AM1.5G. The sphere is far smaller than the wavelength, and a value for a range is a mean over photon energy. The dip is the lowest clear local minimum from 390 to 750 nm, and its place is only rough.", "The lowest plasmon is taken as the first energy at which ε₁ rises through zero with an ε₂ under 2, or under 5 if that zero is sharp. The strongest peak of energy loss can lie far higher. Over 8 eV ε₁ often grazes zero, so the plasmon can be many eV wide, and another zero could have counted. Its energy hasn't been tested against measurement."], "structure": {"cell": {"a": 25.554, "b": 4.463, "c": 4.639, "beta": 100.32}, "sites": [["Ba", "2a", 0, 0, 0], ["Ba", "4i", 0.3514, 0, 0.8533], ["Pd", "4i", 0.1, 0, 0.5946], ["Pd", "4i", 0.249, 0, 0.218], ["As", "4i", 0.2007, 0, 0.6842], ["As", "4i", 0.4485, 0, 0.4483]], "relaxed_in": "r²SCAN", "starting_structure": "a calculated one from the Alexandria database"}, "values": {"unscreened_plasma_energy_of_free_electrons_eV": 2.95, "least_unscreened_plasma_energy_over_polarisations_eV": 2.19, "polarisation_of_plasmon_and_onset": "in the direction in which the crystal conducts best", "lowest_plasmon_eV": 12.14, "interband_onset_eV": null, "reflectance_percent": {"450 nm": 29, "550 nm": 37, "633 nm": 40, "650 nm": 40}, "permittivity_at_633_nm": {"ε1": 1.5, "ε2": 7.6}, "dip_in_reflectance": {"wavelength_nm": 450, "reflectance_percent": 29}, "interband_ε2": {"0.5 eV": 35, "0.75 eV": 26, "1 eV": 17, "1.25 eV": 14, "1.5 eV": 12, "2 eV": 7.5, "3 eV": 7.8, "5 eV": 7.2}, "colour_CIELAB": {"L*": 67, "a*": 0, "b*": 10, "C*": 10}, "sunlight_absorbed_by_an_opaque_piece_percent": 56, "daylight_through_a_10_nm_film_percent": 51, "width_of_hyperbolic_range_eV": 0.0, "absorption_of_a_small_sphere_in_water_um2_per_um3": {"400 to 700 nm": 20, "700 to 1350 nm": 9.3}, "mean_interband_ε2_from_800_to_2500_nm": 19}, "ground_state": {"method": "r²SCAN", "program": "dft", "energy_above_hull_meV_per_atom": 14, "magnetic_order": "none"}, "notes_on_the_results": {"notes": ["The free electrons' plasma energy is 2.95 eV (3.6 along b, 2.9 at 3° from c and 2.2 nearly perpendicular to the bc plane). The plasmon is given for light polarised in the direction in which the crystal conducts best. That polarisation's ε₁ first rises through zero at 1.15 eV, but with an ε₂ of 11 that is too damped to count as a plasmon. The lowest zero that is sharp, or has little loss, is the plasmon at 12.14 eV.", "Up to 8 eV, the mean ε₂ of the transitions between bands has a local peak of 8.5 at 3.2 eV. For light polarised in the direction in which the crystal conducts best, the ε₂ of the transitions between bands is already over 1 at 0.3 eV, the lowest energy that is looked at, so no onset is given. A clear window, in which it stays under 1 just above the plasmon, is looked for only where the plasmon lies under 5 eV.", "At 633 nm, by axis, ε is −5.1 + 8.2i perpendicular to the bc plane, 3.0 + 8.7i along b and 6.7 + 6.1i along c. Depending on the polarisation, the reflectance runs from 28 to 56%, a contrast of 28 points.", "Between 0.5 and 5 eV, a small sphere of it in water absorbs with its most prominent peak at 2.43 eV, where its cross-section for each volume is 26 μm² per μm³ and ε is −1.5 + 4.4i for the polarisation that absorbs most. By 5 eV that cross-section has risen further, to 49. The sphere's plasmon needs ε₁ near −3.5 and a small ε₂.", "From 1.10 eV to 2.54 eV, ε₁ is negative for one polarisation and positive for another, and that is the widest of several such stretches. But to count as hyperbolic it has to be larger in size than ε₂ in both, and no such range is 0.05 eV wide. Within that stretch it comes nearest at 1.68 eV, where ε is −9.9 + 12i perpendicular to the bc plane and 7.0 + 5.5i along c.", "The remaining notes are on the crystal's structure and ground state.", "Another structure of this formula, one built by analogy with a form of Sr₃Pd₄As₄, in space group Pmmm, lies 14 meV per atom below the crystal."]}, "run_times": {"this_property": ["r²SCAN single point with independent-particle optics (11 atoms, 240 k-points, 191 bands, k·p interpolation between the k-points): 71 s on 16 vCPUs (AMD EPYC)."]}}